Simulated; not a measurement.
{"formula": "K2NaLiSe2", "space_group": "Ibam", "property": "effective masses", "method": {"name": "r²SCAN+rVV10 without spin–orbit coupling or phonons, as the bare bands' conductivity masses, averaged over each edge's carriers at 300 K", "program": "The DFT code and BoltzTraP2 26.3.1", "known_error": "In our tests against HSE06 with spin–orbit coupling, r²SCAN's mean masses were 8% off for the electrons of 12 semiconductors and 13% off for the holes of nine, which were mostly too light."}, "notes": ["A carrier's mass is the harmonic mean over directions.", "The distance to the next band is the least at one k-point, among the states within 0.1 eV of the edge.", "Values are capped at 50 mₑ. A heavier mass is only rough, and the interpolation's noise can make it far too light.", "Coordinates of k are in the reciprocal axes of the conventional cell.", "The remaining notes are on the crystal's structure and ground state.", "The gap in r²SCAN+rVV10 is typically 20 to 30% too narrow, by our tests."], "structure": {"cell": {"a": 6.558, "b": 14.719, "c": 6.501}, "sites": [["K", "8j", 0.2491, 0.3274, 0], ["Na", "4a", 0, 0, 0.25], ["Li", "4b", 0.5, 0, 0.25], ["Se", "8j", 0.2296, 0.6032, 0]], "relaxed_in": "r²SCAN+rVV10", "starting_structure": "a calculated one from the Alexandria database"}, "values": {"electron_mass_mₑ": 0.29, "electron_masses_by_direction_mₑ": {"along b": 0.28, "along a": 0.29, "along c": 0.3}, "electron_density_of_states_mass_mₑ": 0.28, "effective_density_of_conduction_states_at_300_K_per_cm3": 3.8e+18, "conduction_bottom_at": "Γ", "distance_to_the_next_conduction_band_eV": 1.27, "hole_mass_mₑ": 1.9, "hole_masses_by_direction_mₑ": {"along a": 1.2, "along c": 1.3, "along b": "over 50"}, "hole_density_of_states_mass_mₑ": 4.8, "effective_density_of_valence_states_at_300_K_per_cm3": 2.6e+20, "valence_top_at": "zone-boundary point k = (0, 1, 0)", "distance_to_the_next_valence_band_eV": 0.0}, "ground_state": {"method": "r²SCAN+rVV10", "program": "dft", "energy_above_hull_meV_per_atom": 17, "magnetic_order": "none"}, "notes_on_the_results": {"notes": ["Holes, whose edge lies at the zone-boundary point k = (0, 1, 0): 1.24 mₑ along a, 1.34 along c and 110 along b, with a harmonic mean of 1.92. Their density-of-states mass, with all bands and valleys, is 4.78 mₑ. At the edge's own wavevector, the next band lies 0.02 eV lower. Among the states within 0.1 eV of the edge, that vertical distance falls to zero."]}, "run_times": {"this_property": ["r²SCAN+rVV10 single point with band energies, 6 runs (12 atoms, 32 k-points): from 6 s (bands at 40 k-points) to 19 s (bands at 234 k-points) on 16 vCPUs (Intel Xeon), summing to 85 s.", "BoltzTraP2, band interpolation and Boltzmann transport (12 atoms, 7 bands, 681 irreducible k-points): 16 s on 4 vCPUs (AMD EPYC).", "Together these used 24 vCPU-minutes."]}}